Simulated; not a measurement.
{"formula": "K2AuPO4", "space_group": "P2_1/m", "property": "lattice thermal conductivity", "of": {"temperature_K": 300}, "method": {"name": "the phonons' Boltzmann equation with three-phonon, four-phonon and isotope scattering, and wave-like tunnelling between branches, on forces from r²SCAN", "program": "The DFT code, and phono3py 4.13, with our own scripts for the force constants, the four-phonon rates and the isotopes' scattering", "known_error": "In our test of r²SCAN near 300 K on 7 crystals with such strongly damped phonons, it was typically a factor of 1.4 from the measured value, and mostly too low. Our first tests had four-phonon rates from the quartic constants alone. With this record's method, on r²SCAN's or r²SCAN+rVV10's forces from the DFT code, 68 crystals' conductivities near 300 K lay a median of 12% above their measured values, and missed them by a factor of 1.3 on average. Most of those have no molecular ion."}, "notes": ["The crystal is taken as perfectly ordered, and any mixing of its elements on one kind of site, as in a solid solution, would usually lower the conductivity, and greatly if their masses differ widely.", "The conductivity is a mean over directions, for the perfect lattice as it is at 0 K, whether or not that survives to this temperature.", "The force constants were fitted to the forces in 86 randomly displaced supercells, with Born charges found by perturbation theory with r²SCAN.", "The strongest bonds set the cubic forces' share, which says little of a loosely held atom.", "The carriers' medians are weighted by the heat that each mode carries, and that of the free path needn't be the product of the other two. These medians follow whichever modes still carry the heat, so more scattering can raise them.", "Branches are counted from the lowest at each wavevector.", "The phonons' mesh has 441 wavevectors, and a listed mode's share of the heat is that of all its equivalent wavevectors together. The modes nearest Γ also stand for the longer waves that the mesh misses, so their shares, and those of the lowest frequencies, depend on the mesh.", "Tunnelling between branches is in the conductivity, and is left out of the shares of the heat and of the medians.", "Wavevectors q are in the reciprocal axes of the conventional cell.", "The values leave out spin–orbit coupling.", "The remaining notes are on the crystal's structure and ground state.", "In our tests on compounds of Rh, Ir, Pd, Pt or Au with oxygen or a halogen, the gap in r²SCAN was typically 30 to 50% narrower than HSE06's, which may itself be too wide."], "caution": "Some of these results are doubtful; see the notes after them.", "values": {"conductivity_W_per_m_K": 1.2, "conductivity_by_axis_W_per_m_K": {"a": 0.87, "b": 1.4, "c": 1.3}, "principal_conductivities_W_per_m_K": [0.74, 1.4, 1.4], "isotopically_pure_conductivity_W_per_m_K": 1.2, "conductivity_in_100_nm_grains_W_per_m_K": 0.96, "conductivity_by_axis_within_one_100_nm_grain_W_per_m_K": {"a": 0.7, "b": 1.1, "c": 1.0}, "frequency_below_which_heat_is_carried_in_100_nm_grains_cm-1": {"50%": 37, "90%": 162}, "percent_of_heat_by_the_lowest_three_branches_in_100_nm_grains": 60, "lattice_thermal_diffusivity_mm2_per_s": 0.64, "isochoric_heat_capacity_MJ_per_m3_K": 1.85, "heat_carriers": {"median_free_path_nm": 15, "median_speed_km_per_s": 1.8, "median_lifetime_ps": 7.8, "percent_of_heat_capacity_that_carries_half_the_heat": 0.7}, "frequency_below_which_heat_is_carried_cm-1": {"50%": 32, "90%": 127}, "percent_of_heat_by_frequency_cm-1": {"0 to 25": 36, "25 to 50": 33, "50 to 75": 11, "75 to 100": 6, "100 to 125": 4, "125 to 150": 2, "150 to 175": 2, "175 to 200": 1, "200 to 225": 0, "225 to 250": 0, "over 250": 5}, "percent_of_heat_by_branch": {"1": 24, "2": 26, "3": 19, "4": 6, "5": 5, "6": 3, "7 to 48": 18}, "modes_that_carry_the_most_heat": [{"branch": 2, "at": "q = (0, 1/9, 0)", "equivalent_wavevectors": 2, "frequency_cm-1": 15, "speed_km_per_s": 2.3, "lifetime_ps": 77, "percent_of_heat": 4.7}, {"branch": 1, "at": "q = (0, 0, 1/7)", "equivalent_wavevectors": 2, "frequency_cm-1": 13, "speed_km_per_s": 2.1, "lifetime_ps": 72, "percent_of_heat": 4.0}, {"branch": 3, "at": "q = (1/7, 0, 0)", "equivalent_wavevectors": 2, "frequency_cm-1": 24, "speed_km_per_s": 3.6, "lifetime_ps": 17, "percent_of_heat": 3.5}, {"branch": 3, "at": "q = (1/7, 1/9, 0)", "equivalent_wavevectors": 4, "frequency_cm-1": 32, "speed_km_per_s": 3.2, "lifetime_ps": 11, "percent_of_heat": 2.8}, {"branch": 3, "at": "q = (0, 0, 1/7)", "equivalent_wavevectors": 2, "frequency_cm-1": 28, "speed_km_per_s": 4.0, "lifetime_ps": 15, "percent_of_heat": 2.8}, {"branch": 2, "at": "q = (0, 0, 1/7)", "equivalent_wavevectors": 2, "frequency_cm-1": 14, "speed_km_per_s": 2.1, "lifetime_ps": 48, "percent_of_heat": 2.6}, {"branch": 2, "at": "q = (1/7, 0, 0)", "equivalent_wavevectors": 2, "frequency_cm-1": 15, "speed_km_per_s": 1.9, "lifetime_ps": 42, "percent_of_heat": 2.4}, {"branch": 1, "at": "q = (0, 1/9, 1/7)", "equivalent_wavevectors": 4, "frequency_cm-1": 16, "speed_km_per_s": 1.9, "lifetime_ps": 29, "percent_of_heat": 2.2}], "heat_capacity_weighted_anharmonic_linewidth_percent_of_frequency": 4.5, "cubic_forces_at_classical_thermal_displacements_percent_of_harmonic": 16, "four_phonon_percent_of_heat_carrying_phonons_scattering": 13, "tunnelling_percent_of_conductivity": 18}, "structure": {"cell": {"a": 6.176, "b": 5.863, "c": 7.507, "beta": 94.5}, "sites": [["K", "2e", 0.1967, 0.25, 0.5473], ["K", "2e", 0.5102, 0.25, 0.1647], ["Au", "2a", 0, 0, 0], ["P", "2e", 0.7159, 0.25, 0.7006], ["O", "2e", 0.519, 0.25, 0.8101], ["O", "2e", 0.6652, 0.25, 0.4998], ["O", "4f", 0.139, 0.532, 0.2535]], "relaxed_in": "r²SCAN", "starting_structure": "a guess, made by putting other elements into another crystal's structure, and relaxing or resizing it with learned potentials"}, "ground_state": {"method": "r²SCAN", "program": "dft", "energy_above_hull_meV_per_atom": 0, "magnetic_order": "none"}, "notes_on_the_results": {"notes": ["The isotopes' scattering is by Tamura's formula, with each atom's density of modes from our own sum over 20,833 wavevectors, in place of phono3py's widths.", "The four-phonon rates are our own sum of the golden rule. Beside the quartic constants, their amplitude has the cubic ones in second order, which cancel much of the quartic term where stiff bonds swing.", "Resonances, which the three-phonon rates already count, are subtracted from the four-phonon ones, and a rate that then falls below zero is set to zero.", "The direction of the lowest principal value lies 25° from a.", "The conductivity would be 13% higher without four-phonon scattering, and unchanged in the relaxation-time approximation.", "Our own correction for the longest sound waves, which phono3py's mesh samples poorly, gives 13% of the conductivity.", "The grains' walls are taken to scatter every phonon. The conductivity in grains includes 0.21 W/(m K) of tunnelling, which was calculated again with the walls' scattering added to the modes' widths. The values by axis within one grain include tunnelling.", "Tunnelling isn't calculated again for the mean values without four-phonon scattering and with one isotope of each element, but is held at 0.21 W/(m K).", "By the fitted force constants, the lowest optical mode at Γ is 45 cm⁻¹, with 83% of its kinetic energy on Au and 15% on O; and the lowest mode of the waves that double the cell, at q = (1/2, 0, 1/2), is 29 cm⁻¹, with 60% of its kinetic energy on Au, 18% on O and 14% on K. Under 40 cm⁻¹ the fit can be off by tens of cm⁻¹, and can hide a weak instability. A mode can be low because its atoms are heavy, so these shares needn't show which atom is held most loosely.", "At 300 K its phonons are strongly damped. Heat then also shifts their frequencies, which is left out, and can change the value by a third or more.", "A separate calculation of its harmonic spectrum, by frozen waves, found no imaginary mode at its own wavevectors."]}, "run_times": {"this_property": ["Drawing of randomly displaced supercells: 2 s on 4 vCPUs (AMD EPYC).", "r²SCAN single point, 18 runs: from 18 s (48 atoms, 4 k-points) to 42 s (80 atoms, 2 k-points) on 4 vCPUs (Intel Xeon), summing to 8.5 min.", "r²SCAN single point, 72 runs: from 5 s (64 atoms, 4 k-points) to 53 s (80 atoms, 6 k-points) on 16 vCPUs, summing to 17 min.", "r²SCAN DFPT permittivity and Born charges with their ground state (16 atoms, 60 k-points, further k-points of its own for the field's response): 37 s on 16 vCPUs (AMD EPYC).", "phono3py and our own script, phonon Boltzmann transport with three-phonon scattering and randomly sampled four-phonon processes, after a fit of force constants to given forces (16 atoms, 441 three-phonon q-points): 13 min on 16 vCPUs (Intel Xeon).", "Together these used 8.9 vCPU-hours."]}}